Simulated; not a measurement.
{"formula": "Sr3W2O9", "space_group": "C2/c", "property": "core-level binding energy in X-ray photoemission", "of": {"line": "W 4f7/2"}, "method": {"name": "HSE06 without the valence electrons' spin–orbit coupling, with a core electron taken out of one atom in a supercell of 84 atoms, and the valence electrons relaxed (ΔSCF)", "program": "dft", "known_error": "In our tests without moments, this calculation in HSE06 put 15 measured lines of elements past Ti too low by 0.4 to 2.8 eV, so only differences between one element's crystals should be set against measurements."}, "notes": ["The hole leaves the supercell charged. The DFT code adds 0.43 eV for its periodic images, with the electrons' permittivity of 4.0 to 4.5 that it gives in r²SCAN.", "Counted from the valence band's top, an energy tells as much of that top as of the atom's charge, and a spectrum that is counted from the Fermi level would lie higher.", "The energies are the calculation's own, with no measured line to set their scale. In the supercell, the DFT code's search for a lower state of the electrons was off. Satellites, vibrations and surfaces are left out.", "The remaining notes are on the crystal's structure and ground state.", "The measured crystal that matches it was made under high pressure, and may be only metastable at normal pressure.", "In a wide-gap oxide of Ti, V, Nb, Ta, Mo or W, the gap in r²SCAN is typically 0 to 15% below the measured edge of absorption, by our tests."], "structure": {"cell": {"a": 9.666, "b": 5.585, "c": 13.778, "beta": 103.15}, "sites": [["Sr", "4e", 0, 0.2405, 0.25], ["Sr", "8f", 0.1036, 0.2517, 0.5629], ["W", "8f", 0.1988, 0.259, 0.844], ["O", "4e", 0, 0.7472, 0.25], ["O", "8f", 0.1163, 0.2061, 0.0906], ["O", "8f", 0.1202, 0.4829, 0.9124], ["O", "8f", 0.158, 0.0075, 0.4061], ["O", "8f", 0.2441, 0.4295, 0.2614]], "relaxed_in": "r²SCAN", "starting_structure": "a measured one from the Crystallography Open Database"}, "values": {"binding_energy_from_the_valence_band_top_eV": 32.45, "counted_from": "the valence band's top"}, "ground_state": {"method": "r²SCAN", "program": "dft", "energy_above_hull_meV_per_atom": 17, "magnetic_order": "none"}, "notes_on_the_results": {"notes": ["The same calculation in plain r²SCAN gives 33.44 eV. Part of that difference is the core's own, and alike in all of the element's crystals."]}, "run_times": {"this_property": ["HSE06 single point (28 atoms, 15 k-points): 24 s on 16 vCPUs (AMD EPYC).", "r²SCAN DFPT permittivity and Born charges with their ground state (28 atoms, 30 k-points, 30-point k-mesh for the density and further k-points of its own for the field's response): 34 s on 16 vCPUs (AMD EPYC).", "pydefect, image-charge correction: 1 s on 4 vCPUs (AMD EPYC).", "HSE06 ΔSCF core-level binding energy from a ground state and a spin-polarised core-hole run (84 atoms, 5 k-points): 20 min on 32 vCPUs (AMD EPYC).", "r²SCAN single point (28 atoms, 15 k-points): 5 s on 4 vCPUs (AMD EPYC).", "r²SCAN ΔSCF core-level binding energy from a ground state and a spin-polarised core-hole run (84 atoms, 5 k-points): 2.3 min on 16 vCPUs (AMD EPYC).", "Together these used 12 vCPU-hours."]}}